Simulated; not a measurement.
{"formula": "Mn2CrSe6", "space_group": "C2/m", "property": "magnetocrystalline anisotropy and orbital moments", "method": {"name": "r²SCAN with spin–orbit coupling, in the projected form, by second variation, summed by tetrahedra, without the spins' canting", "program": "dft", "known_error": "On 20 ferromagnetic metals in our tests, given their measured structures and orders, it had the measured easy direction for 16 and the anisotropy constant within a factor of two for 10, but another order can reverse its sign. r²SCAN has no unique form for spins that can tilt. On 60 random magnets with small cells, in the DFT code but with smearing, older PAW data and coarser k-meshes, the spin–orbit part in its multicollinear form, which we trust less, differed from the projected form's by a median of 21%, and had the other sign for 6."}, "notes": ["These values belong to the calculated collinear order, which may well not be the real one, and another order would have others.", "The anisotropy is for 0 K, and includes the dipolar energy. We haven't tested the orbital moments against measurements.", "An element's sites are numbered as they come in the structure.", "The remaining notes are on the crystal's structure and ground state.", "Without a U, r²SCAN+rVV10 can turn an insulating sulfide or selenide with moments into a metal, as r²SCAN did GaV₄S₈ in our tests, though most such metals had no gap in HSE06 either.", "r²SCAN+rVV10 can give a metal moments that are too large, or that the real one lacks, and can choose the wrong order."], "caution": "Some of these results are doubtful; see the notes after them.", "values": {"anisotropy_constant_MJ_per_m3": 0.22, "anisotropy_energy_meV_per_magnetic_atom": 0.089, "easy_axis": "[1 0 −2]", "direction_is_clear_of_the_k_point_error": false, "spin_magnetisation_T": 0.5, "orbital_moments_μB": {"spins along [1 0 −2]": {"Mn": 0.028, "Cr": -0.012, "Se1": 0.009, "Se2": 0.013, "Se3": 0.009}, "spins along b": {"Mn": 0.029, "Cr": -0.009, "Se1": 0.011, "Se2": 0.015, "Se3": 0.014}}}, "structure": {"cell": {"a": 15.509, "b": 3.52, "c": 7.261, "beta": 104.95}, "sites": [["Mn", "4i", 0.3341, 0, 0.6675], ["Cr", "2a", 0, 0, 0], ["Se", "4i", 0.1669, 0, 0.0946], ["Se", "4i", 0.168, 0, 0.5726], ["Se", "4i", 0.4981, 0, 0.7542]], "relaxed_in": "r²SCAN+rVV10", "starting_structure": "a calculated one from the Alexandria database"}, "ground_state": {"method": "r²SCAN+rVV10", "program": "dft", "energy_above_hull_meV_per_atom": 7, "magnetic_order": "ferromagnetic"}, "notes_on_the_results": {"notes": ["Spin–orbit coupling is added to the collinear state by second variation. In r²SCAN the spin moments within atomic spheres are Mn 3.21, Cr 2.77, Se1 −0.17, Se2 −0.19, Se3 −0.19 μB. The magnetic atoms are taken to be those of Mn and Cr.", "The easiest direction comes out as [1 0 −2]. Spins along b cost 0.089 meV per magnetic atom more, and along [0.46 0 1], the hardest, 0.090. The barrier between the first two is K = 0.223 MJ/m³, to within about 0.133 from the k-points and how they are summed. K is too near its error, so which direction is easier isn't settled.", "In meV per magnetic atom, the energy along b less that along [1 0 −2] is made of +0.115 from spin–orbit coupling in second variation with smearing, +0.024 from removing the smearing and −0.050 from the dipolar fields between the atoms (without a sample's shape). Half the change in each element's spin–orbit energy is Mn +0.010, Cr +0.016, Se +0.127. That splits what two elements cause together equally between them, and would add up to the first part if second order were exact. Here the shares add up to +0.154, which is far from it, so they are at best a rough guide to which element causes the anisotropy.", "Orbital moments are means over a site's atoms, projected on orthogonalised (Löwdin) atomic orbitals, in second variation, and positive where parallel to the atom's spin.", "The anisotropy field 2|K|/M would be 1.12 T and the hardness 1.06, but no field, magnetic hardness or energy product is given as a value, since K's sign isn't settled.", "The dipolar part is summed over the spin density of the run without spin–orbit coupling. It leaves out each atom's field on itself, taking an atom to be all the points that lie nearest to it.", "In its projected form, r²SCAN sees the spin density only along the direction that is being tested, so a tilt of the spins away from that direction has no exchange field. Symmetry lets the spins cant when they lie along some of these directions. The projected form leaves out the energy of that canting, which can exceed the whole anisotropy, and reverse its sign.", "The finest k-mesh has 6,075 points. The directions' energies are summed on it by tetrahedra, which have no smearing but converge more slowly with the k-mesh. The density, the spin and orbital moments and the elements' shares have a Gaussian smearing of 0.1 eV. The PAW data and the cutoff, of 528 eV, are the defaults of the DFT code."]}, "run_times": {"this_property": ["r²SCAN single point (9 atoms, 225 k-points, spin-polarised): 20 s on 8 vCPUs (Intel Xeon).", "NumPy and SciPy, dipolar sum over the spin density: 3 s on 8 vCPUs (Intel Xeon).", "r²SCAN single point with force-theorem magnetic anisotropy, continued from the converged state, 2 runs (9 atoms, 225 k-points, spin-polarised): 3.7 min (1,800-point k-mesh for the non-self-consistent bands) and 13 min (6,075-point k-mesh for the non-self-consistent bands) on 8 vCPUs (Intel Xeon).", "Together these used 2.2 vCPU-hours."]}}